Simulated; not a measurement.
{"formula": "La3NiBi", "space_group": "Pnma", "property": "electric field gradients and quadrupole couplings", "method": {"name": "r²SCAN+rVV10", "program": "our DFT code", "known_error": "In our tests on 74 crystals, 83 quadrupole couplings of various elements lay typically 10% from the measured ones, and within 25% four times in five, though small ones can be far off."}, "notes": ["The gradients are for atoms at rest. Vzz is the tensor's principal value of largest size. A coupling is the size of eQVzz/h, for the isotope's tabulated quadrupole moment Q (Stone, IAEA, INDC(NDS)-0833, 2021, and for Bi arXiv:2503.19488). A site's number counts its element's sites in the structure's order. The gradients are calculated with harder PAW data than usual, which can change the gradients at elements other than Bi by about a tenth.", "Spin–orbit coupling is left out, which can move the gradients at and beside Bi. In our tests it moved some heavy elements' by next to nothing, and Bi's in Bi₂Se₃ by over half.", "The gradient at Ni is less sure than the known error says. In our repeats of gradients over 0.3 × 10²¹ V/m² that passed our other checks, our DFT code's and VASP's sizes differed by over a quarter at 17 of 48 sites of Ni and 12 of 44 of Ir, against 4% of all others.", "At La1, La2, La3 and Ni, a coarser mesh of k-points may change the gradient by up to a quarter, or by 0.04 × 10²¹ V/m² where it is small."], "structure": {"cell": {"a": 8.32, "b": 4.857, "c": 15.072}, "sites": [["La", "4c", 0.0455, 0.25, 0.0949], ["La", "4c", 0.144, 0.25, 0.5075], ["La", "4c", 0.2919, 0.25, 0.7916], ["Ni", "4c", 0.1702, 0.25, 0.9395], ["Bi", "4c", 0.4256, 0.25, 0.1812]], "relaxed_in": "r²SCAN+rVV10", "starting_structure": "a guess, made by putting other elements into another crystal's structure, and relaxing or resizing it with learned potentials"}, "values": {"sites": {"La1": {"Vzz_1e21_V_per_m2": 8.68, "asymmetry": 0.37, "isotope": "139La", "quadrupole_coupling_size_MHz": 43.2, "highest_NQR_line_MHz": 9.13}, "La2": {"Vzz_1e21_V_per_m2": 12.5, "asymmetry": 0.44, "isotope": "139La", "quadrupole_coupling_size_MHz": 62.5, "highest_NQR_line_MHz": 13.1}, "La3": {"Vzz_1e21_V_per_m2": 14.8, "asymmetry": 0.0, "isotope": "139La", "quadrupole_coupling_size_MHz": 73.9, "highest_NQR_line_MHz": 15.8}, "Ni": {"Vzz_1e21_V_per_m2": 19.4, "asymmetry": 0.19, "isotope": "61Ni", "quadrupole_coupling_size_MHz": 76.0, "highest_NQR_line_MHz": 38.2}, "Bi": {"Vzz_1e21_V_per_m2": -8.98, "asymmetry": 0.76, "Vzz_axis": "at 47° to its shortest bond (to La)", "isotope": "209Bi", "quadrupole_coupling_size_MHz": 91.6, "highest_NQR_line_MHz": 14.5}}}, "ground_state": {"method": "r²SCAN+rVV10", "program": "our DFT code", "energy_above_hull_meV_per_atom": 0, "magnetic_order": "none"}, "notes_on_the_results": {"notes": ["By Löwdin's projections, Bi's p orbital along the axis of Vzz holds 1.29 electrons, and the two across it 1.27 each on average. These counts move charge from anions to cations, so they compare only between sites with like neighbours, and to about 0.03 electron. In our tests an imbalance of under 0.2 electron followed the gradient poorly."]}, "run_times": {"this_property": ["Our DFT code, r²SCAN+rVV10 single point with electric field gradients, 2 runs (20 atoms, 800 eV cutoff): 77 s (150 k-points) and 3.0 min (324 k-points) on 16 vCPUs (AMD EPYC).", "Our DFT code, r²SCAN+rVV10 single point (20 atoms, 150 k-points): 50 s on 16 vCPUs (AMD EPYC).", "Together these used 82 vCPU-minutes."]}}